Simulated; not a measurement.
{"formula": "Cs2LiBiBr6", "space_group": "Fm-3m", "property": "orbital make-up of the electronic states", "method": {"name": "r²SCAN+rVV10, with Löwdin's projections of the states", "program": "our DFT code", "known_error": "In our tests on 61 crystals, our DFT code and VASP agreed within 0.05 eV on a centre and 1 point on a share nine times in ten, but another choice of orbitals often changes a share by 10 to 60% of itself, and typically moves a centre by 0.1 eV, or by 0.3 for an early metal's d and 0.7 for a metal's p."}, "notes": ["Our DFT code projects the states on free atoms' orbitals, made orthogonal by Löwdin's method, and our own script averages over energy, so counts and shares are approximate.", "A shell's centre is the mean energy of the middle 80% of its filled states, over all its element's atoms, and its marks are the means around their 10% and 90% points. Its count includes its share of the bonds, so a formally empty shell has one too.", "Energies are from the valence-band top, and states are counted down to −17 eV. A shell may have gaps between its marks, so its centre is a mean and needn't be a level. Weight in a distant band can pull a mark far out, and the centre too.", "The shares of the highest filled and the lowest empty state are means over any states that are degenerate with them. Those within 0.3 eV can differ, since a flatter band nearby can outweigh that state.", "The rest of the states lies in shells that aren't named, such as most elements' outer s, or in no orbital, as between the atoms. Most metals' empty p shells aren't projected on, so their neighbours' counts and shares take in part of that weight.", "The empty d shell of Cs isn't projected on, so the other atoms' shares take in part of that weight.", "These states are calculated without spin–orbit coupling, which would split Bi 6p, Br 4p and Cs 5p.", "The remaining notes are on the crystal's structure and ground state.", "Without spin–orbit coupling, the gap in r²SCAN+rVV10 of a compound of Pb, Bi or Po can be far wider than the real one, as it is in PbTe and Bi₂Te₃.", "With spin–orbit coupling a gap in r²SCAN+rVV10 is usually too narrow, so it needn't be nearer the real one than the gap without."], "structure": {"cell": {"a": 11.069}, "sites": [["Cs", "8c", 0.25, 0.25, 0.25], ["Li", "4a", 0, 0, 0], ["Bi", "4b", 0.5, 0.5, 0.5], ["Br", "24e", 0.2437, 0, 0]], "relaxed_in": "r²SCAN+rVV10", "starting_structure": "a calculated one from the Materials Project"}, "values": {"filled_shells": {"Cs 5p": {"electrons_per_atom": 6.0, "centre_eV": -6.75, "lower_mark_eV": -6.8, "upper_mark_eV": -6.7}, "Bi 6s": {"electrons_per_atom": 2.0, "centre_eV": -9.26, "lower_mark_eV": -13.0, "upper_mark_eV": -2.1}, "Bi 6p": {"electrons_per_atom": 2.0, "centre_eV": null, "lower_mark_eV": null, "upper_mark_eV": -2.5}, "Br 4p": {"electrons_per_atom": 5.6, "centre_eV": -1.34, "lower_mark_eV": -3.0, "upper_mark_eV": -0.5}}, "shares_within_0.3_eV_of_the_valence_band_top_percent": {"Br 4p": 88, "Bi 6s": 10, "the rest": 1}, "shares_within_0.3_eV_of_the_conduction_band_bottom_percent": {"Bi 6p": 61, "Br 4p": 18, "the rest": 20}, "shares_of_the_highest_filled_state_percent": {"Br 4p": 85, "Bi 6s": 14, "the rest": 1}, "shares_of_the_lowest_empty_state_percent": {"Bi 6p": 62, "Br 4p": 13, "the rest": 25}}, "ground_state": {"method": "r²SCAN+rVV10", "program": "our DFT code", "energy_above_hull_meV_per_atom": 1, "magnetic_order": "none"}, "notes_on_the_results": {"notes": ["Part of Bi 6p lies far down, among the s bands, which pull its lower mark down to −13.3 eV, and can pull its centre too, which comes out at −4.20 eV, so neither is given as a value.", "The highest energy at which Cs 5p holds most of the states is −6.67 eV, and the next band begins 2.85 eV above that."]}, "run_times": {"this_property": ["Our DFT code, r²SCAN+rVV10 single point with density of states (10 atoms, 4×4×4 k-mesh, 9×9×9 k-mesh for the density of states): 9 s on 16 vCPUs (AMD EPYC)."]}}